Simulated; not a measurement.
{"formula": "Pb6LaO7Br", "space_group": "Cmcm", "property": "spin–orbit splittings at the band edges", "method": {"name": "r²SCAN with spin–orbit coupling", "program": "dft", "known_error": "In our tests on 11 semiconductors with no atom heavier than tellurium, r²SCAN's split-off energies were typically 5% under the measured ones (in Carrier and Wei, arXiv:cond-mat/0403409), while its gaps are usually too narrow, and its spin splittings have had only one test against measurement (Sakano et al., arXiv:1205.3005)."}, "notes": ["The bands, and so the gap, were made self-consistent with spin–orbit coupling, with no atom moved.", "The crystal has an inversion, which with time reversal keeps every level twofold, so no band's spins are split.", "Coordinates of k are in the reciprocal axes of the conventional cell.", "The remaining notes are on the crystal's structure and ground state.", "The gap in r²SCAN+rVV10 is typically 20 to 30% too narrow, by our tests.", "With spin–orbit coupling a gap in r²SCAN+rVV10 is usually too narrow, so it needn't be nearer the real one than the gap without."], "caution": "The crystal's structure or ground state is in some doubt; see the notes after the results.", "structure": {"cell": {"a": 9.592, "b": 15.97, "c": 8.158}, "sites": [["Pb", "8f", 0, 0.2346, 0.011], ["Pb", "8g", 0.2086, 0.6044, 0.25], ["Pb", "8g", 0.2401, 0.8658, 0.25], ["La", "4a", 0, 0, 0], ["O", "4c", 0, 0.8089, 0.25], ["O", "8g", 0.1548, 0.9913, 0.25], ["O", "16h", 0.1523, 0.1331, 0.0297], ["Br", "4b", 0, 0.5, 0]], "relaxed_in": "r²SCAN+rVV10", "starting_structure": "a measured one from the Crystallography Open Database"}, "values": {"r²SCAN_gap_without_the_coupling_eV": 2.23, "r²SCAN_gap_with_the_coupling_eV": 2.11, "valence_top_at": "near k = (0.5, 0, 0)", "conduction_bottom_at": "Γ", "valence_spin_splitting_meV": 0, "valence_spin_splitting_coefficient_α_eV_Å": 0, "conduction_spin_splitting_meV": 0, "conduction_spin_splitting_coefficient_α_eV_Å": 0}, "ground_state": {"method": "r²SCAN+rVV10", "program": "dft", "energy_above_hull_meV_per_atom": 0, "magnetic_order": "none"}, "notes_on_the_results": {"notes": ["Without the coupling, neither edge is a threefold level that lies clear of the other bands, so no split-off energy is given.", "The remaining notes are on the crystal's structure and ground state.", "The ground state's band edges weren't searched for again with spin–orbit coupling, so its gap with that may be too wide."]}, "run_times": {"this_property": ["r²SCAN single point (30 atoms, 16 k-points): 17 s on 4 vCPUs (AMD EPYC).", "r²SCAN single point (30 atoms, 72 k-points): 15 s on 16 vCPUs (AMD EPYC).", "r²SCAN single point with band energies, 2 runs (30 atoms, 16 k-points): 15 s (bands at 22 k-points) and 26 s (bands at 59 k-points) on 16 vCPUs (AMD EPYC).", "r²SCAN+SOC single point with band energies (30 atoms, 16 k-points, with a search for the band edges over many further k-points): 46 s on 16 vCPUs (AMD EPYC).", "Together these used 28 vCPU-minutes."]}}